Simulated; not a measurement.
{"property": "core-level binding energies and their shifts (XPS)", "surface": "bare W(110)", "species": "HfCl4 (hafnium tetrachloride), adsorbed whole. Its Hf is bonded to 4 W of the surface; 3 of its Cl are each bonded to 1 W of the surface.", "structure_from": "r²SCAN+rVV10 in our DFT code relaxed it, after a search with a learned potential. It's the lowest structure found in which the adsorbate stays whole, and its reactions, which may lead lower, weren't searched for. In that functional it lies at -3.09 eV from the clean slab and the free adsorbate.", "series": ["Core levels after adsorption of compounds of Hf on bare W(110), changing the ligands", "Core levels after adsorption of the compounds MCl4 on bare W(110), changing the central atom M", "Core levels after adsorption of HfCl4 on the close-packed faces of bare metals, changing the metal", "Core levels after adsorption of HfCl4 on the metals, nitrides and oxides that meet in selective deposition, changing the surface"], "slab": "The slab was cut from the bulk crystal, with 4 atomic layers. The lowest 2 are held at the bulk's places. Here its cell has 64 W, Hf and 4 Cl in all, on 1.13 nm², which makes 0.88 of the added species per nm².", "definition": "A binding energy is the energy that takes one electron out of that atom's core shell, with the other electrons relaxed and the nuclei held, as in the main line of an X-ray photoelectron spectrum (XPS). It counts from the Fermi level. For a shift from a gas, the clean face's work function is added. A shift is this line less the other, so that a positive one is a higher binding energy. Its initial-state part is the change in the depth of the shell's Kohn–Sham level without a hole, and its final-state part is the rest, which is negative where the hole is better screened. Satellites, multiplets and vibrations are left out.", "method": "Plane-wave PAW DFT in VASP 6.6.1, in r²SCAN, RPBE and PBEsol, all on that one structure, with a cutoff of 450 eV, real-space projectors, Gaussian smearing of 0.15 eV, a Γ-centred 3×3 mesh, and the Coulomb kernel cut off across the vacuum. The PAW files are W_sv_GW, Hf_sv_GW and Cl_GW. Each energy is the difference of two self-consistent total energies, with and without the hole (ΔSCF). The hole is spherical and has no spin, and the rest of the core is frozen. The runs have no spin. The electron goes to the Fermi level. Our own classical correction, for a charge and its mirror image with the calculated dipole, takes out the repulsion of the hole's periodic images. Charges are Bader's, from critic2, and count the hole's own. They're only a rough guide to a shift, since a hole makes its atom's basin swell, and the border between two atoms of one element moves easily. So a species' gain of Bader electrons overstates what the hole draws from the slab, most of all where its atom is bonded to the surface. A bond here is a distance within about 0.4 Å of the sum of two covalent radii.", "scale": "The calculation gives only differences, so each functional is made to match one measured line of each element, which no shift depends on: Hf 4f7/2 at 14.2 eV from the Fermi level in hafnium (as given by the X-Ray Data Booklet); Cl 2p3/2 at 207.39 eV in HCl gas (as given by Beach, 1985); W 4f7/2 at 31.4 eV from the Fermi level in tungsten (as given by the X-Ray Data Booklet).", "known_errors": "Our lab check was on faces of metals, clean and with atoms or small molecules. r²SCAN missed 19 measured shifts of the substrate's own top atoms by 0.07 eV on average, or 20% of their mean size (RPBE by 0.06 eV and PBEsol by 0.06 eV), and by 0.1 at most, and had the right sign in 15 of the 15 of 0.2 eV or more. It missed 34 binding energies by 0.20 eV on average, or 0.05% (RPBE by 0.26 eV and PBEsol by 0.27 eV), and by 0.7 at most. In a change of those from one species or surface to another it missed by 0.29 eV, or 23% of the changes' mean size. That met our own marks. It had no case like this one, with such a species on this sort of substrate, so these values' errors may be larger. A transition metal's own line in a compound is less sure: r²SCAN missed 6 measured shifts of Ti, Cr, Fe and Co between gases by 0.45 eV on average, or 18% (HSE06 by 0.30 eV). The scale of Hf is set in a metallic crystal, and carries over to other materials less well. On such scales r²SCAN's binding energies of gases were off from measurements by -0.1 to +0.1 eV for Sn, -1.2 to -0.3 eV for Ti, -1.1 to -0.3 eV for Cr, +0.3 to +0.4 eV for Fe and +0.2 to +0.9 eV for Co (at most 0.3%), and no other element was tested. A distance between such a line and another element's has that error too, and shifts between like compounds should be surer. On the molecules by which we chose the PAW files, r²SCAN's shifts differed on average from those of all-electron PySCF, whose whole core relaxes, by 0.04 eV for Hf (2%; 3 molecules; 0.25 eV in the final-state part alone), 0.09 eV for Cl (3%; 7 molecules; 0.03 eV in the final-state part alone) and 0.07 eV for W (1%; 4 molecules; 0.03 eV in the final-state part alone). In tests on Al, Cu or Ru, a line moved by 0.02 eV on average and 0.07 at most with the holes twice as far apart, at the same coverage (6 holes, in PBEsol); by 0.01 eV on average and 0.02 at most with a finer k-mesh (6 holes, in PBEsol); by 0.04 eV on average and 0.14 at most with a cutoff of 600 eV and exact projectors (6 holes, in r²SCAN). At the top of a tall species the holes' distance moved one by 0.11 eV. No thicker slab of a metal was tested. No shift of a surface species from a free molecule was checked against measurements, and such a one also has the error of the face's vacuum level. The lines are for this coverage, and include the field of the species in the other cells. In three PBEsol tests outside metals, a quarter of the coverage moved a line by 0.14 to 0.37 eV, or 14 to 27% of the species' change to the vacuum level. A line also depends on its structure: bonds 0.02 Å shorter moved one molecule's Hf 4f by 0.22 eV.", "substrate": {"about": "Its own lines are of a hole in a supercell of 64 atoms of the bulk crystal, at the slab's calculated lattice. The scales' crystals have lattices of their own, so even a pure metal's line can differ a little from the one that sets its scale.", "binding_energy_eV": {"W 4f7/2": {"r²SCAN": 31.39, "RPBE": 31.39, "PBEsol": 31.39}}, "clean_face's_work_function_eV": {"r²SCAN": 4.92, "RPBE": 4.68, "PBEsol": 4.92}, "work_function_with_the_species_in_r²SCAN_eV": 5.15}, "lines": [{"line": "Hf 4f7/2", "atom": "Hf1", "which_is": "Hf in HfCl4, bonded to 4 Cl, and to 4 W of the surface", "atoms_like_it_with_itself": 1, "bond_lengths_ang": {"Cl": [2.34, 2.51, 2.53, 2.53], "surface W": [2.76, 3.13, 3.23, 3.23]}, "height_over_the_clean_face's_outermost_heavy_atom_ang": 2.4, "binding_energy_eV": {"r²SCAN": 15.18, "RPBE": 15.1, "PBEsol": 15.03}, "shifts": [{"from": "free HfCl4's Hf bonded to 4 Cl", "eV": {"r²SCAN": -4.18, "RPBE": -4.13, "PBEsol": -3.94}, "initial-state_part_in_r²SCAN_eV": -1.09, "final-state_part_in_r²SCAN_eV": -3.09}], "in_r²SCAN": {"bader_charge_without_and_with_the_hole_e": [1.88, 1.46], "species'_gain_of_bader_electrons_with_the_hole": 1.23, "correction_for_the_hole's_images_already_included_eV": 0.0}}, {"line": "Cl 2p3/2", "atom": "Cl2", "which_is": "Cl in HfCl4, bonded to Hf, and to W of the surface", "atoms_like_it_with_itself": 3, "bond_lengths_ang": {"Hf": [2.53], "surface W": [2.51]}, "height_over_the_clean_face's_outermost_heavy_atom_ang": 2.6, "binding_energy_eV": {"r²SCAN": 198.69, "RPBE": 198.75, "PBEsol": 198.78}, "shifts": [{"from": "free HfCl4's Cl bonded to Hf", "eV": {"r²SCAN": -2.52, "RPBE": -2.59, "PBEsol": -2.45}, "initial-state_part_in_r²SCAN_eV": 0.13, "final-state_part_in_r²SCAN_eV": -2.65}], "in_r²SCAN": {"bader_charge_without_and_with_the_hole_e": [-0.65, -0.06], "species'_gain_of_bader_electrons_with_the_hole": 0.59, "range_of_the_like_atoms'_initial-state_shifts_from_this_one_eV": [0.0, 0.27], "correction_for_the_hole's_images_already_included_eV": -0.01}}, {"line": "Cl 2p3/2", "atom": "Cl3", "which_is": "Cl in HfCl4, bonded to Hf", "atoms_like_it_with_itself": 1, "bond_lengths_ang": {"Hf": [2.34]}, "height_over_the_clean_face's_outermost_heavy_atom_ang": 4.0, "doubt": "The hole draws much of an electron from the slab, although it lies over 4 Å above the surface. That state may be weak in a spectrum, whose main line would then lie higher.", "binding_energy_eV": {"r²SCAN": 198.23, "RPBE": 198.31, "PBEsol": 198.3}, "shifts": [{"from": "free HfCl4's Cl bonded to Hf", "eV": {"r²SCAN": -2.98, "RPBE": -3.03, "PBEsol": -2.93}, "initial-state_part_in_r²SCAN_eV": -0.96, "final-state_part_in_r²SCAN_eV": -2.02}], "in_r²SCAN": {"bader_charge_without_and_with_the_hole_e": [-0.63, 0.03], "species'_gain_of_bader_electrons_with_the_hole": 0.69, "correction_for_the_hole's_images_already_included_eV": -0.09}}, {"line": "W 4f7/2", "atom": "W4", "which_is": "surface W bonded to 10 W, and to Cl and Hf of the species", "atoms_like_it_with_itself": 3, "bond_lengths_ang": {"W": "2.74 to 3.22", "species Cl": [2.51], "species Hf": [3.23]}, "height_over_the_clean_face's_outermost_heavy_atom_ang": 0.1, "binding_energy_eV": {"r²SCAN": 31.32, "RPBE": 31.32, "PBEsol": 31.33}, "shifts": [{"from": "the substrate's own line", "eV": {"r²SCAN": -0.07, "RPBE": -0.07, "PBEsol": -0.06}, "initial-state_part_in_r²SCAN_eV": 0.09, "final-state_part_in_r²SCAN_eV": -0.16}], "in_r²SCAN": {"bader_charge_without_and_with_the_hole_e": [0.2, -0.4], "range_of_the_like_atoms'_initial-state_shifts_from_this_one_eV": [-0.11, 0.0], "correction_for_the_hole's_images_already_included_eV": 0.0}}, {"line": "W 4f7/2", "atom": "W5", "which_is": "surface W bonded to 10 W, and to Hf of the species", "atoms_like_it_with_itself": 1, "bond_lengths_ang": {"W": "2.65 to 3.27", "species Hf": [2.76]}, "height_over_the_clean_face's_outermost_heavy_atom_ang": 0.0, "binding_energy_eV": {"r²SCAN": 30.8, "RPBE": 30.85, "PBEsol": 30.86}, "shifts": [{"from": "the substrate's own line", "eV": {"r²SCAN": -0.59, "RPBE": -0.54, "PBEsol": -0.53}, "initial-state_part_in_r²SCAN_eV": -0.52, "final-state_part_in_r²SCAN_eV": -0.07}], "in_r²SCAN": {"bader_charge_without_and_with_the_hole_e": [-0.26, -0.88], "correction_for_the_hole's_images_already_included_eV": 0.0}}], "agreement_of_the_functionals": {"shifts_whose_sign_they_agree_on": 4, "shifts_whose_sign_they_disagree_on": 0, "other_shifts_within_0.1_eV_of_zero_in_one_or_more": 1, "their_mean_span": "0.11 eV, or 5% of the shifts' mean size"}, "clean_face's_top_atoms'_binding_energies_in_r²SCAN_eV": ["W bonded to 10 W, 0.0 Å deep: 31.16", "W bonded to 14 W, 2.2 Å deep: 31.40"], "structure": {"about": "In Å, with z along the outward normal. The atoms with lines are numbered, and the rest of the species and the slab's nearest atoms follow.", "cell_ang": [[10.951, 0.0, 0.0], [-3.65, 10.325, 0.0], [0.0, 0.0, 21.0]], "atoms": ["Hf1 0.00 0.00 0.00", "Cl2 2.25 -1.15 0.18", "Cl3 -1.00 -1.42 1.57", "W4 2.04 -0.96 -2.32", "W5 -0.70 -0.99 -2.48", "Cl 1.45 2.05 0.10", "Cl -1.84 1.73 0.18", "W -1.58 1.60 -2.32", "W 1.18 1.68 -2.37", "W -1.60 -2.26 -4.63", "W 0.24 0.35 -4.59", "W 0.24 -3.54 -2.43", "W -3.42 -0.95 -2.43", "W 2.99 -3.54 -2.44", "W 1.15 -2.24 -4.60", "W 2.97 0.35 -4.59", "W 4.81 -0.95 -2.44", "W -2.50 0.34 -4.60", "W -2.49 -3.51 -2.45", "W 3.88 -2.23 -4.59", "W 3.93 1.64 -2.45", "W 3.89 -6.07 -2.45"]}, "run_times": ["the ground state of a slab in VASP, in PBEsol and then RPBE and then r²SCAN (69 atoms): 6,758 s on 16 vCPUs (AMD EPYC).", "a core hole of a slab in VASP, in PBEsol and then RPBE and then r²SCAN, 5 runs (69 atoms): 3,452 to 14,816 s each on 16 vCPUs (AMD EPYC, Intel Xeon)."]}